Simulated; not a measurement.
{"formula": "SrSn2Cl6·5H2O", "space_group": "C2/c", "property": "Bader charges", "method": {"name": "r²SCAN+rVV10, with Bader's analysis of the density", "program": "our DFT code", "known_error": "In our tests on over 100 crystals, our DFT code's and VASP's mean charges of an element differed by 0.01 e in the median, and by about 0.3 e at most, in perchlorates, where our DFT code's match a calculation with all the electrons."}, "notes": ["A Bader charge is not an oxidation state: in a salt it's usually smaller, and in an alloy it also counts how the atoms share the space.", "Our own script averages the atoms' charges, and gives any maximum of the density on a bond between two like atoms of a non-metal or metalloid to those atoms.", "The values leave out spin–orbit coupling.", "The remaining notes are on the crystal's structure and ground state.", "The gap in r²SCAN+rVV10 is typically 20 to 30% too narrow, by our tests."], "structure": {"cell": {"a": 14.737, "b": 11.898, "c": 8.95, "beta": 115.77}, "sites": [["Sr", "4e", 0, 0.0076, 0.25], ["Sn", "8f", 0.1331, 0.3954, 0.9806], ["O", "4e", 0, 0.218, 0.25], ["O", "8f", 0.0757, 0.0911, 0.5627], ["O", "8f", 0.1822, 0.0737, 0.3152], ["H", "8f", 0.0573, 0.2673, 0.2741], ["H", "8f", 0.0567, 0.1702, 0.5439], ["H", "8f", 0.1489, 0.0936, 0.6241], ["H", "8f", 0.1861, 0.117, 0.2259], ["H", "8f", 0.2226, 0.1152, 0.4157], ["Cl", "8f", 0.0576, 0.3668, 0.5935], ["Cl", "8f", 0.1416, 0.1739, 0.9634], ["Cl", "8f", 0.1909, 0.3592, 0.3004]], "relaxed_in": "r²SCAN+rVV10", "starting_structure": "a calculated one from the Materials Project"}, "values": {"mean_charges_e": {"Sr": 1.7, "Sn": 1.34, "O": -1.25, "H": 0.61, "Cl": -0.71}, "mean_basin_volumes_Å3": {"Sr": 16.6, "Sn": 23.6, "O": 16.7, "H": 2.2, "Cl": 30.6}}, "ground_state": {"method": "r²SCAN+rVV10", "program": "our DFT code", "energy_above_hull_meV_per_atom": 2, "magnetic_order": "none"}, "run_times": {"this_property": ["Our DFT code, r²SCAN+rVV10 single point with Bader charges (48 atoms, 75 k-points): 31 s on 16 vCPUs (AMD EPYC)."]}}